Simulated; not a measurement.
{"material": "amorphous SiO₂/largely crystalline HfO₂ with an oxide layer of Lu", "family": "dipole layers between amorphous silica and largely crystalline hafnia", "design": {"dopant": "Lu", "codopant": null, "share": 50}, "added_cations_1e14_per_cm2": {"Lu": 7.26}, "method": "Learned potentials made this structure. NEP89 quenched the two films, and PET-MAD relaxed them, and then, with every mass set to 25 u, melted the middle of the stack at 5000 K, held it at 3200 K for 4.5 ps, cooled it to 1400 K in 9 ps and then to 100 K, and relaxed it. r²SCAN at 500 eV (PAW, Γ point, dipole correction) then relaxed it for up to 12 steps, towards 0.12 eV/Å. Atoms tagged 0 stayed where the potentials put them, and those tagged 2 moved as one body. The undoped stacks' and crystalline oxides' values were calculated beforehand in the DFT code, with the same PAW files. A threshold shift is the vacuum step of a blank, which is the same stack with a layer of HfO₂, less this stack's.", "check_against_measurements": "This method missed its check: for six elements, differences between mean shifts were 0.32 V off, where 0.25 was allowed and predicting no change gives 0.44. That supports a large change's direction, and not its size. The other quantities are unchecked. No measured shift was compared for Lu.", "limits": "There is no silicon channel, gate metal or fixed charge, and the layer was put at the interface by hand. The potentials have no explicit long-range electrostatics. PET-MAD's energies favour large dipoles more than r²SCAN's do, so it probably exaggerates differences between layers. The slab's free faces can set its gap. The melt's height is fixed by an assumed volume for each oxide, which the added thickness mostly repeats.", "note": "This is one small glass. Its step scatters from glass to glass by 0.6 to 1.2 V, depending on the layer, so only the mean of many is a prediction. A state's shares are as the DFT code divides it among the atoms, and another division would give other shares.", "zero_of_the_shifts": "The blank only adds HfO₂ to HfO₂, which should shift nothing, yet its vacuum step lies 0.26 ± 0.05 V from that of the stack with no layer, for an unknown cause. So the zero of these shifts is unsure by about that much, and those from the blank were mostly more negative than the measured ones. This layer's mean shift is negative from the blank and positive from the stack with no layer, so the calculation doesn't show which way it moves a threshold.", "threshold_shift_of_all_cells_V": {"mean": -0.252, "standard_error": 0.076, "cells": 128, "mean_from_the_stack_with_no_layer": 0.013}, "r2SCAN": {"vacuum_step_hafnia_less_silica_eV": -2.497, "slab_gap_eV": 3.21, "highest_filled_state_shares": {"O": 0.91, "Si": 0.03, "Hf": 0.0, "Lu": 0.06}, "lowest_empty_state_shares": {"O": 0.43, "Si": 0.0, "Hf": 0.57, "Lu": 0.0}, "threshold_shift_V": 1.95, "largest_force_left_eV_per_angstrom": 0.118, "dopants": {"Lu": {"effective_coordination_number": 4.76, "oxygen_bond_angstrom": 2.183, "share_of_its_oxygens_on_Si": 0.48, "share_of_its_oxygens_on_Hf": 0.59}}, "Si_O_Si_bridges": 41, "oxygens_on_one_Si": 14, "O_O_bonds": 0}, "structure_from_the_learned_potentials": {"cell_angstrom": [10.5, 10.5, 29.0], "elements": "O O Si Si O O O O O Si O O O Si Si Si O O Si O Si O O Si O Si O Si O O O O O O O Si Si O Si O Si Si Si O O O Si Si O Si O O O O Si O O Si O O O O O O Si O O O O O Si O Hf O O O O Hf Hf Hf O O O O O Hf O Hf O Hf O O O O Hf Hf O O Hf O O O Hf Hf Hf O O O O Hf O O Hf O O Hf Hf O O O O O O O O Hf O Hf O O O O Hf O O O Hf Hf O Hf O O Hf O O O O Lu O Lu Lu O Lu O O O O Lu O O Lu O Lu Lu", "tags": "01011100010100111110101100111011011000000010000101000001101110110101001122121222111121212111222212121112122211222112112212211112111212212221121211111111111111111111", "positions_angstrom": [[4.548, 9.423, 6.359], [9.885, 3.475, 9.409], [1.286, 8.733, 8.968], [0.341, 2.25, 9.928], [0.292, 3.311, 14.597], [3.606, 0.497, 10.499], [8.358, 1.677, 8.529], [8.595, 7.397, 7.823], [8.01, 4.345, 7.634], [4.749, 6.916, 10.24], [7.079, 8.586, 5.87], [0.427, 0.965, 13.241], [4.397, 6.359, 8.746], [4.321, 5.8, 7.25], [6.879, 0.363, 12.92], [3.218, 9.49, 10.982], [8.815, 8.657, 10.002], [2.324, 4.377, 12.961], [7.585, 6.106, 11.109], [0.946, 1.65, 8.511], [9.368, 7.323, 9.229], [2.76, 8.645, 8.281], [5.931, 1.473, 9.762], [10.155, 9.592, 16.344], [8.089, 6.135, 5.643], [7.242, 4.876, 6.29], [6.971, 9.864, 11.606], [4.326, 1.79, 9.88], [7.046, 9.838, 14.202], [6.336, 0.711, 5.387], [5.715, 1.464, 12.972], [4.322, 8.484, 10.352], [6.229, 2.314, 7.427], [2.792, 8.601, 17.563], [3.006, 1.982, 13.187], [0.662, 1.818, 6.9], [0.393, 9.435, 6.293], [3.767, 2.085, 8.361], [6.037, 2.273, 5.829], [2.039, 2.406, 6.325], [8.977, 3.139, 8.098], [6.831, 1.205, 8.427], [9.711, 0.707, 12.307], [0.237, 0.528, 5.994], [6.647, 10.227, 7.806], [4.456, 2.57, 5.688], [3.451, 2.866, 6.944], [8.259, 8.877, 11.487], [1.895, 8.942, 5.852], [1.618, 4.199, 14.471], [9.952, 2.892, 6.816], [6.951, 3.549, 5.318], [3.434, 4.455, 7.226], [9.718, 8.455, 5.7], [8.378, 7.651, 6.235], [3.972, 3.02, 10.928], [1.438, 2.812, 10.979], [3.227, 8.516, 6.707], [9.966, 1.172, 10.765], [7.297, 4.755, 11.85], [3.07, 9.309, 12.556], [3.613, 6.975, 6.379], [9.72, 8.283, 15.488], [4.108, 6.151, 11.474], [6.135, 9.835, 6.309], [8.875, 6.065, 10.114], [0.512, 7.299, 9.145], [7.987, 7.392, 12.198], [0.296, 9.447, 7.907], [5.799, 5.492, 6.683], [2.702, 3.027, 11.974], [1.66, 9.333, 10.401], [1.659, 0.13, 22.153], [5.494, 8.884, 21.674], [9.806, 3.303, 18.988], [0.291, 0.134, 23.626], [7.187, 7.094, 16.6], [9.496, 1.88, 23.253], [1.658, 7.13, 22.152], [9.496, 8.878, 23.256], [3.172, 6.9, 15.316], [5.69, 7.099, 14.445], [1.666, 7.174, 20.023], [1.481, 10.36, 19.982], [5.539, 7.133, 23.632], [5.957, 9.102, 19.251], [8.351, 0.13, 23.681], [5.293, 5.224, 19.559], [2.771, 1.88, 21.869], [3.132, 3.771, 17.625], [6.84, 6.603, 19.602], [1.82, 2.065, 17.922], [0.292, 7.133, 23.626], [8.351, 3.63, 23.68], [4.243, 8.879, 23.257], [6.908, 7.13, 22.158], [4.639, 5.339, 17.657], [0.244, 5.386, 21.668], [9.616, 4.601, 15.66], [8.019, 1.88, 21.869], [9.672, 7.028, 19.726], [8.741, 3.049, 16.387], [4.513, 2.325, 14.747], [1.658, 3.63, 22.152], [2.875, 8.68, 19.507], [8.35, 7.129, 23.682], [5.539, 0.132, 23.63], [8.02, 5.381, 21.869], [4.208, 10.489, 19.213], [5.397, 1.872, 19.426], [8.022, 8.879, 21.87], [5.54, 3.632, 23.632], [4.243, 5.38, 23.258], [8.947, 0.206, 16.614], [1.51, 3.758, 20.099], [4.244, 1.879, 23.259], [8.675, 1.919, 17.924], [8.025, 8.888, 18.885], [0.244, 8.884, 21.669], [5.493, 5.385, 21.674], [4.532, 7.595, 19.517], [0.291, 3.631, 23.624], [3.098, 3.631, 23.68], [9.681, 5.683, 17.492], [1.741, 5.369, 17.861], [0.738, 1.938, 19.581], [0.916, 5.601, 15.02], [6.908, 0.129, 22.158], [6.776, 1.558, 17.997], [6.407, 2.115, 15.264], [6.55, 3.646, 19.937], [3.099, 0.13, 23.68], [8.234, 6.962, 18.229], [0.244, 1.885, 21.667], [2.772, 8.88, 21.866], [5.635, 9.263, 17.288], [9.495, 5.38, 23.254], [6.907, 3.63, 22.158], [5.492, 1.885, 21.674], [0.36, 5.336, 19.337], [2.833, 3.706, 15.494], [3.098, 7.13, 23.679], [9.945, 9.13, 19.67], [2.771, 5.38, 21.868], [8.253, 1.376, 12.822], [6.382, 6.805, 10.29], [3.827, 0.428, 15.247], [2.154, 0.086, 13.877], [6.62, 0.265, 20.142], [4.165, 5.998, 13.522], [7.081, 3.457, 13.464], [9.42, 9.588, 12.35], [7.742, 7.416, 14.507], [4.328, 2.193, 17.145], [1.12, 10.166, 15.883], [5.106, 4.096, 13.906], [4.071, 3.51, 19.459], [6.724, 0.234, 16.094], [8.225, 5.227, 14.481], [0.052, 8.821, 17.807], [3.001, 0.34, 17.157], [9.641, 0.648, 19.259], [4.934, 7.273, 16.44], [1.454, 7.135, 16.448]]}, "structure_after_r2SCAN": {"cell_angstrom": [10.5, 10.5, 29.0], "elements": "O O Si Si O O O O O Si O O O Si Si Si O O Si O Si O O Si O Si O Si O O O O O O O Si Si O Si O Si Si Si O O O Si Si O Si O O O O Si O O Si O O O O O O Si O O O O O Si O Hf O O O O Hf Hf Hf O O O O O Hf O Hf O Hf O O O O Hf Hf O O Hf O O O Hf Hf Hf O O O O Hf O O Hf O O Hf Hf O O O O O O O O Hf O Hf O O O O Hf O O O Hf Hf O Hf O O Hf O O O O Lu O Lu Lu O Lu O O O O Lu O O Lu O Lu Lu", "tags": "01011100010100111110101100111011011000000010000101000001101110110101001122121222111121212111222212121112122211222112112212211112111212212221121211111111111111111111", "positions_angstrom": [[4.548, 9.423, 6.359], [9.882, 3.48, 9.41], [1.286, 8.733, 8.968], [0.369, 2.282, 9.914], [0.692, 3.203, 14.784], [3.595, 0.505, 10.473], [8.358, 1.677, 8.529], [8.595, 7.397, 7.823], [8.01, 4.345, 7.634], [4.777, 6.927, 10.222], [7.079, 8.586, 5.87], [0.428, 0.969, 13.306], [4.397, 6.359, 8.746], [4.321, 5.8, 7.25], [6.97, 0.265, 12.854], [3.238, 9.492, 10.958], [8.894, 8.646, 9.972], [2.541, 4.361, 12.978], [7.642, 6.091, 11.076], [0.946, 1.65, 8.511], [9.39, 7.3, 9.199], [2.76, 8.645, 8.281], [5.946, 1.457, 9.766], [10.422, 9.526, 16.272], [8.089, 6.135, 5.643], [7.242, 4.876, 6.29], [7.064, 9.794, 11.542], [4.348, 1.78, 9.854], [7.227, 9.784, 14.151], [6.336, 0.711, 5.387], [5.677, 1.195, 12.821], [4.356, 8.497, 10.334], [6.229, 2.314, 7.427], [3.181, 8.531, 17.471], [3.055, 1.964, 13.034], [0.662, 1.818, 6.9], [0.393, 9.435, 6.293], [3.767, 2.085, 8.361], [6.037, 2.273, 5.829], [2.039, 2.406, 6.325], [8.977, 3.139, 8.098], [6.831, 1.205, 8.427], [9.777, 0.691, 12.298], [0.237, 0.528, 5.994], [6.647, 10.227, 7.806], [4.456, 2.57, 5.688], [3.451, 2.866, 6.944], [8.366, 8.843, 11.453], [1.895, 8.942, 5.852], [1.982, 4.124, 14.539], [9.952, 2.892, 6.816], [6.951, 3.549, 5.318], [3.434, 4.455, 7.226], [9.718, 8.455, 5.7], [8.378, 7.651, 6.235], [4.026, 3.05, 10.859], [1.458, 2.912, 10.946], [3.227, 8.516, 6.707], [10.054, 1.182, 10.78], [7.415, 4.745, 11.85], [3.11, 9.322, 12.541], [3.613, 6.975, 6.379], [9.83, 8.274, 15.447], [4.15, 6.169, 11.469], [6.135, 9.835, 6.309], [8.899, 6.03, 10.058], [0.512, 7.299, 9.145], [8.107, 7.357, 12.159], [0.296, 9.447, 7.907], [5.799, 5.492, 6.683], [2.76, 3.075, 11.885], [1.673, 9.321, 10.406], [2.104, 0.053, 22.019], [5.939, 8.807, 21.54], [10.209, 3.282, 18.859], [0.736, 0.056, 23.492], [7.5, 6.845, 16.601], [9.941, 1.802, 23.119], [2.103, 7.053, 22.018], [9.941, 8.801, 23.122], [3.522, 6.783, 15.324], [5.985, 7.032, 14.421], [2.093, 7.1, 19.913], [1.881, 10.293, 19.831], [5.984, 7.056, 23.498], [6.414, 8.982, 19.179], [8.796, 0.052, 23.548], [5.776, 5.159, 19.433], [3.216, 1.803, 21.735], [3.564, 3.692, 17.63], [7.296, 6.698, 19.627], [2.132, 2.009, 17.766], [0.737, 7.055, 23.492], [8.796, 3.553, 23.546], [4.688, 8.801, 23.123], [7.353, 7.053, 22.024], [5.075, 5.177, 17.536], [0.689, 5.308, 21.535], [9.964, 4.581, 15.654], [8.464, 1.803, 21.736], [10.087, 6.98, 19.665], [8.919, 3.069, 16.26], [4.771, 2.218, 14.319], [2.104, 3.553, 22.018], [3.353, 8.586, 19.409], [8.795, 7.052, 23.549], [5.984, 0.054, 23.497], [8.465, 5.304, 21.735], [4.626, 10.287, 19.235], [5.774, 1.788, 19.305], [8.467, 8.802, 21.736], [5.985, 3.554, 23.498], [4.688, 5.302, 23.124], [9.306, 0.22, 16.519], [1.929, 3.666, 19.968], [4.689, 1.801, 23.125], [9.054, 1.92, 17.805], [8.471, 8.868, 18.719], [0.689, 8.807, 21.536], [5.938, 5.307, 21.541], [4.951, 7.423, 19.321], [0.736, 3.554, 23.49], [3.543, 3.554, 23.546], [10.14, 5.678, 17.422], [2.193, 5.287, 17.82], [1.116, 1.869, 19.445], [1.262, 5.537, 15.019], [7.353, 0.052, 22.025], [7.189, 1.505, 17.9], [6.586, 2.034, 15.095], [7.04, 3.593, 19.788], [3.544, 0.052, 23.547], [8.664, 6.95, 18.15], [0.689, 1.808, 21.533], [3.217, 8.803, 21.732], [6.042, 9.193, 17.215], [9.94, 5.302, 23.12], [7.352, 3.553, 22.024], [5.937, 1.808, 21.54], [0.777, 5.28, 19.258], [3.262, 3.632, 15.475], [3.543, 7.052, 23.545], [10.377, 9.09, 19.561], [3.216, 5.303, 21.734], [8.287, 1.353, 12.764], [6.412, 6.791, 10.306], [3.951, 0.566, 15.209], [2.237, 0.131, 13.85], [7.05, 0.176, 20.018], [4.438, 5.94, 13.492], [7.476, 3.541, 13.547], [9.507, 9.571, 12.328], [8.021, 7.362, 14.452], [4.689, 1.959, 17.538], [1.398, 10.023, 15.81], [5.43, 4.053, 13.746], [4.506, 3.563, 19.498], [7.049, 0.231, 16.041], [8.644, 5.222, 14.384], [0.392, 8.708, 17.687], [3.308, 0.269, 17.126], [10.021, 0.604, 19.143], [5.278, 7.184, 16.44], [1.83, 7.05, 16.446]]}, "run_times": ["melt and quench of 2 cells with the learned potential PET-MAD, 64 runs (164 atoms): 2,737 to 4,659 s each on 4 vCPUs (AMD EPYC, Intel Xeon).", "r²SCAN relaxation, 128 runs (164 atoms): 130 to 1,307 s each on 16 vCPUs (AMD EPYC, Intel Xeon).", "HSE06 single point, 4 runs (164 atoms): 473 to 563 s each on 16 vCPUs (AMD EPYC)."]}